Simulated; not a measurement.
{"subject": "Diffusion of Cl in place of Si, with one Si vacancy, along the coincidence interface of tetragonal MoSi2(110) with O-terminated α-quartz SiO2(0001)", "series": ["Vacancies, alone or with a guest, diffusing along the coincidence interface of tetragonal MoSi2(110) with O-terminated α-quartz SiO2(0001), in which the moving element changes", "Diffusion of Cl in place of Si, with one Si vacancy, along interfaces of MoSi2 (C11b), in which the liner or cap changes"], "method": "Plane-wave PAW r²SCAN, at a cutoff of 540 eV, with no spin–orbit coupling, zero-point energy, tunnelling or entropy. The periodic cell has 260 sites and one defect, 13.6 Å from its images. Its size is fixed, as are the atoms at its second interface, 11.6 Å away. The perfect crystal's cell has 81 sites, and meshes that are about as dense. The perfect crystal's lowest form was also relaxed in r²SCAN in a cell of 432 sites. That changes its lowest energy by -0.29 eV in r²SCAN, -0.27 eV in PBEsol and -0.32 eV in RPBE, and the segregation energies count from there. The perfect crystal's barriers are still the smaller cell's. A learned potential proposed the defect's forms and the hops between them, some of several atoms at once, from 4.5 Å into the MoSi2, where heights are negative, to 1.0 Å beyond the interface. Any Si site of the SiO2 in that zone counted as the wire's do. The guest wasn't tried on the other sites of the SiO2 or inside that, where it may lie lower. An optimiser of ours then relaxed on r²SCAN's forces the forms that might be lowest, and the forms and saddles of the lowest routes, aiming at 0.03 eV/Å, on 2 k-points and with a Gaussian smearing of 0.25 eV. Those runs had no spin. It passed by those of the host's hops that the potential, corrected by the case's DFT results, put about 0.3 eV or more under their route's top. For some lesser hop it found only a path that stays under the route's top, and no saddle. Hops in which atoms pass from site to site in a ring round the cell, or that take an antisite about half its width from the rest of the defect, were left out. Each relaxed hop was traced from end to end, in steps that move no atom by more than about 1 Å, so a short one may have no points but its ends and its top. No frequencies were calculated. Each energy is a single point on 16 k-points, with a search for lower electronic states, extrapolated from a smearing of 0.15 eV. There the program solves a few k-points and interpolates to the rest, and the search's trials take a coarser mesh. The other methods are such single points on r²SCAN's deciding structures, on 16 k-points, scaled to their own volume of MoSi2: PBEsol (510 eV, lengths × 0.9978) and RPBE (510 eV, lengths × 1.0101). Lengths, charges and moments are r²SCAN's. A route is a chain of hops that carries Cl on without end, at least partly along the named direction, and its migration barrier is its highest point over that defect's lowest form. A guest and its vacancy or extra atom travel together, within about half the cell's width, so routes on which they part are left out. Of the host's atoms only Si was sent from site to site, so forms and routes with antisites weren't sought, though any that turned up count. They could raise or lower the barrier. Each migration barrier counts from the lowest state in its own cell, so where the interface binds the mover it can have a higher one than the crystal and still carry more.", "known_errors": "In random cases without a gap, a second search, twice as hard and on another potential, changed the easiest direction's value by 0.03 eV on average (2% of the mean value), and by over 0.1 eV in 4 of 32, and the other direction's by 0.02 eV on average (1% of the mean value), and by over 0.1 eV in 3 of 32. In tests, mostly of metals' grain boundaries, a new search in a cell of about twice the area changed the easiest direction's value by 0.15 eV on average (8% of the mean value), and by over 0.1 eV in 7 of 12, and the other direction's by 0.13 eV on average (6% of the mean value), and by over 0.1 eV in 3 of 11. One ordered boundary or interface at 0 K isn't a real one, which is more disordered and has many routes. In MoSi2 and WSi2 a defect's energy can converge slowly with the cell's size. So a weak binding's sign may differ at a lower coverage. ", "lab_check": "This sort missed its lab check, of activation energies along wires' interfaces. Differences between liners or caps were off by 0.39 eV, or 128% of their measured size. Real liners and caps are often amorphous, and ours are crystals.", "clean_interface": {"method": "r²SCAN", "surface_cells_of_wire_and_partner": [9, 7], "angle_between_their_shortest_lattice_vectors_deg": 19.0, "wire_strain_percent": 0, "partner_principal_strains_percent": [4.4, 4.0], "wire_thickness_A": 11.6, "partner_thickness_A": 11.3, "wire_atoms_in_a_full_layer": 27, "wire_atoms_added_at_the_interface": 6, "wires_outer_layers": [{"atoms": 6, "spacing_from_the_partners_first_layer_A": 0.84}, {"atoms": 27, "spacing_from_the_partners_first_layer_A": 2.99}], "pairs_across_the_interface": {"Mo-O": {"shortest_A": 1.95, "within_2.64_A": {"pairs_per_nm2": 2.5, "mean_A": 2.26}}, "Mo-Si": {"shortest_A": 3.43}, "Si-O": {"shortest_A": 1.62, "within_2.12_A": {"pairs_per_nm2": 7.5, "mean_A": 1.64}}, "Si-Si": {"shortest_A": 2.95}}, "work_of_parting_one_layer_within_the_wire_J_m2": 3.98, "partner": "Every layer of it has distorted, by 0.36 to 0.96 Å.", "found_by": "learned potentials' searches over translations and the number of the wire's formula units, with the lowest forms relaxed in r²SCAN. The orientation and termination were chosen, and the interface was kept sharp.", "antisites": "The clean interface already has Mo on a site of the crystal's Si (1.3 Å from the plane). Sites here are named by their atoms in the clean cell. So a guest or vacancy in such an atom's place is really on the other sublattice, and its binding includes that antisite's removal, while the other element in its place restores the crystal's order."}, "in_the_perfect_crystal": [{"defect": "Cl in place of Si, with one Si vacancy", "searched": {"PET-MAD": {"starts": 42, "forms": 12, "paths": 19}, "r²SCAN": {"forms": 3, "paths": 2}}, "forms": [{"form": "A", "Cl": {"neighbours_A": {"Mo": [2.43, 2.43, 2.43, 2.43]}, "next_atom_beyond_those_A": 3.02, "Voronoi_volume_A3": 16.5, "from_the_nearest_Si_site_A": 0.59, "Bader_charge_e": -0.71}, "emptiest_Si_site_before_it_was_emptied": {"neighbours_A": {"Si": [2.58, 2.63, 2.63, 2.63, 2.63, 3.2, 3.2, 3.2, 3.2], "Mo": [2.6, 2.6, 2.6, 2.6, 2.62]}, "next_atom_beyond_those_A": 4.11, "Voronoi_volume_A3": 13.4}, "nearest_atom_to_that_site_now_A": 1.98, "Cl_to_that_A": 1.98, "over_the_lowest_form_eV": {"r²SCAN": 0.0}}, {"form": "B", "Cl": {"neighbours_A": {"Mo": [2.41, 2.49, 2.68, 2.69, 3.11], "Si": [2.66, 2.67, 2.84, 2.93, 3.0, 3.0]}, "next_atom_beyond_those_A": 3.44, "Voronoi_volume_A3": 16.1, "from_the_nearest_Si_site_A": 0.42, "Bader_charge_e": -0.68}, "emptiest_Si_site_before_it_was_emptied": {"neighbours_A": {"Si": [2.58, 2.63, 2.63, 2.63, 2.63, 3.2, 3.2, 3.2, 3.2], "Mo": [2.6, 2.6, 2.6, 2.6, 2.62]}, "next_atom_beyond_those_A": 4.11, "Voronoi_volume_A3": 13.4}, "nearest_atom_to_that_site_now_A": 2.21, "Cl_to_that_A": 2.21, "over_the_lowest_form_eV": {"r²SCAN": 0.45}}, {"form": "C", "Cl": {"neighbours_A": {"Mo": [2.54, 2.54, 2.56, 2.56, 2.69], "Si": [2.64, 2.74, 2.74, 2.8, 2.8]}, "next_atom_beyond_those_A": 3.23, "Voronoi_volume_A3": 14.2, "from_the_nearest_Si_site_A": 0.08, "Bader_charge_e": -0.72}, "emptiest_Si_site_before_it_was_emptied": {"neighbours_A": {"Si": [2.58, 2.63, 2.63, 2.63, 2.63, 3.2, 3.2, 3.2, 3.2], "Mo": [2.6, 2.6, 2.6, 2.6, 2.62]}, "next_atom_beyond_those_A": 4.11, "Voronoi_volume_A3": 13.4}, "nearest_atom_to_that_site_now_A": 2.45, "Cl_to_that_A": 3.15, "over_the_lowest_form_eV": {"r²SCAN": 0.92}}], "main_hops": [{"hop": 1, "between_forms": ["B", "B"], "atoms_that_move_A": [["Cl", 1.8]], "Cl_at_the_top": {"neighbours_A": {"Mo": [2.32, 2.32], "Si": [2.71, 2.72, 2.73, 2.73]}, "next_atom_beyond_those_A": 3.25, "Voronoi_volume_A3": 17.3, "Bader_charge_e": -0.69}, "top_over_its_two_ends_eV": {"r²SCAN": [0.76, 0.76]}, "top_over_the_lowest_form_eV": {"r²SCAN": 1.21}}, {"hop": 2, "between_forms": ["B", "C"], "atoms_that_move_A": [["Si", 2.57]], "Si_at_the_top": {"neighbours_A": {"Si": [2.33, 2.4], "Mo": [2.37, 2.44, 2.67], "Cl": [2.88]}, "next_atom_beyond_those_A": 3.09, "Voronoi_volume_A3": 16.4, "Bader_charge_e": 0.0}, "top_over_its_two_ends_eV": {"r²SCAN": [1.07, 0.61]}, "top_over_the_lowest_form_eV": {"r²SCAN": 1.52}}], "lowest_route_in_any_direction": {"hops_in_a_repeat": 10, "repeat_A": 4.53, "highest_hop": 2, "migration_barrier_eV": {"r²SCAN": 1.52, "PBEsol": 1.41, "RPBE": 1.37}}}], "at_the_interface": [{"defect": "Cl in place of Si, with one Si vacancy", "searched": {"PET-MAD": {"starts": 292, "forms": 208, "paths": 97}, "r²SCAN": {"forms": 28, "paths": 14}}, "forms": [{"form": "A", "Cl": {"height_A": -0.47, "neighbours_A": {"Si": [2.49], "Mo": [2.52]}, "next_atom_beyond_those_A": 2.78, "Voronoi_volume_A3": 23.1, "from_the_nearest_Si_site_A": 1.69, "Bader_charge_e": -0.71}, "emptiest_Si_site_before_it_was_emptied": {"height_A": -1.73, "neighbours_A": {"Si": [2.54, 2.6, 2.62, 2.74, 3.04, 3.16, 3.23], "Mo": [2.58, 2.58, 2.6, 2.69]}, "next_atom_beyond_those_A": 3.62, "Voronoi_volume_A3": 17.1}, "nearest_atom_to_that_site_now_A": 1.93, "Cl_to_that_A": 1.93, "over_the_lowest_form_eV": {"r²SCAN": 0.0}}, {"form": "B", "Cl": {"height_A": -3.67, "neighbours_A": {"Mo": [2.47, 2.48, 2.62, 2.76, 3.08], "Si": [2.62, 2.7, 2.86, 2.87, 3.05, 3.08]}, "next_atom_beyond_those_A": 3.4, "Voronoi_volume_A3": 16.2, "from_the_nearest_Si_site_A": 0.34, "Bader_charge_e": -0.69}, "emptiest_Si_site_before_it_was_emptied": {"height_A": -1.71, "neighbours_A": {"Si": [2.5, 2.62, 2.63, 2.63, 2.8], "Mo": [2.58, 2.59, 2.6, 2.63]}, "next_atom_beyond_those_A": 3.21, "Voronoi_volume_A3": 15.9}, "nearest_atom_to_that_site_now_A": 2.31, "Cl_to_that_A": 2.31, "over_the_lowest_form_eV": {"r²SCAN": 3.75}}, {"form": "C", "Cl": {"height_A": -3.86, "neighbours_A": {"Mo": [2.52, 2.53, 2.59, 2.65, 2.71], "Si": [2.7, 2.73, 2.81, 2.83, 2.9]}, "next_atom_beyond_those_A": 3.18, "Voronoi_volume_A3": 14.8, "from_the_nearest_Si_site_A": 0.1, "Bader_charge_e": -0.71}, "emptiest_Si_site_before_it_was_emptied": {"height_A": -1.81, "neighbours_A": {"Si": [2.5, 2.58, 2.62, 2.8, 2.81, 3.11, 3.17], "Mo": [2.54, 2.54, 2.57, 2.63], "O": [2.86]}, "next_atom_beyond_those_A": 3.69, "Voronoi_volume_A3": 14.6}, "nearest_atom_to_that_site_now_A": 2.47, "Cl_to_that_A": 3.09, "over_the_lowest_form_eV": {"r²SCAN": 3.95}}, {"form": "D", "Cl": {"height_A": -3.86, "neighbours_A": {"Mo": [2.4, 2.53, 2.62, 2.65, 2.67], "Si": [2.69, 2.73, 2.79, 2.82, 2.87]}, "next_atom_beyond_those_A": 3.18, "Voronoi_volume_A3": 14.4, "from_the_nearest_Si_site_A": 0.12, "Bader_charge_e": -0.71}, "emptiest_Si_site_before_it_was_emptied": {"height_A": -1.82, "neighbours_A": {"Si": [2.5, 2.56, 2.6, 2.65, 2.9, 3.12, 3.14], "Mo": [2.56, 2.59, 2.6, 2.65], "O": [2.89]}, "next_atom_beyond_those_A": 3.71, "Voronoi_volume_A3": 14.5}, "nearest_atom_to_that_site_now_A": 2.48, "Cl_to_that_A": 3.03, "over_the_lowest_form_eV": {"r²SCAN": 3.98}}, {"form": "E", "Cl": {"height_A": -1.71, "neighbours_A": {"Mo": [2.52, 2.56, 2.59, 2.68], "Si": [2.68, 2.73, 2.8, 2.8, 2.88], "O": [2.85]}, "next_atom_beyond_those_A": 3.23, "Voronoi_volume_A3": 15.8, "from_the_nearest_Si_site_A": 0.13, "Bader_charge_e": -0.65}, "emptiest_Si_site_before_it_was_emptied": {"height_A": -3.96, "neighbours_A": {"Mo": [2.54, 2.6, 2.61, 2.61, 2.62], "Si": [2.61, 2.62, 2.62, 2.62, 2.64, 3.14, 3.17, 3.23, 3.24]}, "next_atom_beyond_those_A": 4.08, "Voronoi_volume_A3": 13.3}, "nearest_atom_to_that_site_now_A": 2.53, "Cl_to_that_A": 3.2, "over_the_lowest_form_eV": {"r²SCAN": 4.07}}], "main_hops": [{"hop": 1, "between_forms": ["E", "D"], "atoms_that_move_A": [["Cl", 3.1]], "Cl_at_the_top": {"height_A": -2.4, "neighbours_A": {"Mo": [2.3, 2.4, 2.72], "Si": [2.39, 2.58]}, "next_atom_beyond_those_A": 3.06, "Voronoi_volume_A3": 17.5, "Bader_charge_e": -0.74}, "top_over_its_two_ends_eV": {"r²SCAN": [1.18, 1.27]}, "top_over_the_lowest_form_eV": {"r²SCAN": 5.25}}, {"hop": 2, "between_forms": ["B", "C"], "atoms_that_move_A": [["Si", 3.04]], "Si_at_the_top": {"height_A": -2.01, "neighbours_A": {"Mo": [2.37, 2.47, 2.82], "Si": [2.46, 2.68], "Cl": [2.59]}, "next_atom_beyond_those_A": 3.07, "Voronoi_volume_A3": 17.8, "Bader_charge_e": 0.05}, "top_over_its_two_ends_eV": {"r²SCAN": [1.82, 1.62]}, "top_over_the_lowest_form_eV": {"r²SCAN": 5.57}}], "lowest_route_along_[-111]": {"hops_in_a_repeat": 24, "repeat_A": {"[-111]": 6.81, "the normal to [-111]": 11.75}, "highest_hop": 2, "migration_barrier_eV": {"r²SCAN": 5.57, "PBEsol": 4.93, "RPBE": 5.1}}, "lowest_route_along_the_normal_to_[-111]": {"hops_in_a_repeat": 24, "repeat_A": {"[-111]": 6.81, "the normal to [-111]": 11.75}, "highest_hop": 2, "migration_barrier_eV": {"r²SCAN": 5.57, "PBEsol": 4.93, "RPBE": 5.1}}}], "result": {"in the perfect crystal": {"migration_barrier_eV": {"r²SCAN": 1.52, "PBEsol": 1.41, "RPBE": 1.37}}, "along [-111]": {"migration_barrier_eV": {"r²SCAN": 5.57, "PBEsol": 4.93, "RPBE": 5.1}}, "along the normal to [-111]": {"migration_barrier_eV": {"r²SCAN": 5.57, "PBEsol": 4.93, "RPBE": 5.1}}, "segregation_energy_eV_negative_if_bound": {"r²SCAN": -4.12, "PBEsol": -3.79, "RPBE": -3.91}, "easiest_top_over_the_lowest_state_in_the_perfect_crystal_eV": {"r²SCAN": 1.45, "PBEsol": 1.14, "RPBE": 1.19}, "easiest_direction_less_the_perfect_crystal_eV": {"r²SCAN": 4.05, "PBEsol": 3.52, "RPBE": 3.73}, "agreement": "The methods agree on the sign. In r²SCAN, PBEsol and RPBE the migration barrier is higher along the interface. They span 0.53 eV, or 13% of the largest.", "with_the_segregation_energy_counted": {"about": "That difference plus the segregation energy is the change in the activation energy of the flux that this defect carries, while it's dilute and in equilibrium with the perfect crystal. A strongly bound one soon fills its sites, and then gains less. Another defect may carry more.", "easiest_direction_less_the_perfect_crystal_eV": {"r²SCAN": -0.07, "PBEsol": -0.27, "RPBE": -0.18}, "agreement": "The methods agree on the sign. In r²SCAN, PBEsol and RPBE that flux has a lower activation energy along the interface. They span 0.20 eV, or 74% of the largest."}, "log10_rates": {"about": "The common logarithm of (kT/h) exp(−E/kT), per second, with that migration barrier as E. The prefactor is assumed, and entropies and correlation are left out, so it may be off by a few powers of ten. It's for a defect that is already there.", "at_100_C": {"easiest direction": {"r²SCAN": -62.3, "PBEsol": -53.7, "RPBE": -56.0, "spread": 8.6}, "perfect crystal": {"r²SCAN": -7.6, "PBEsol": -6.2, "RPBE": -5.6, "spread": 2.0}}, "at_400_C": {"easiest direction": {"r²SCAN": -28.6, "PBEsol": -23.8, "RPBE": -25.0, "spread": 4.8}, "perfect crystal": {"r²SCAN": 1.8, "PBEsol": 2.6, "RPBE": 2.9, "spread": 1.1}}}}, "structures": {"of": "Cl in place of Si, with one Si vacancy, at the interface, relaxed in r²SCAN", "cell_A": [[13.5521, 0.0, 0.0], [6.7438, 11.755, 0.0], [-0.2335, 0.089, 22.9267]], "interface_at_z_A": 11.46, "symbols": "Mo Mo Mo Mo Mo Mo Mo Mo Mo O O O O O O O O O O O O O O Si Si Si Si Si Si Si Si Si Si Si Si Si Si Si Si Si Si Si Si Si Si Si Si Si Mo Mo Mo Mo Mo Mo Mo Mo Mo Mo Mo Mo Mo Mo Mo Mo Mo Mo Mo Mo Mo Mo Mo Mo Mo Mo Mo Mo Mo Mo Mo Mo Mo Mo Mo Mo O O O O O O O O O O O O O O O O O O O O O O O O O O O O O O O O O O O O O O O O O O O O O O O O O O O O O O O O O O O O O O O O O O O O O O Mo Mo Si Si Si Si Si Si Si Si Si Si Si Si Si Si Si Si Si Si Si Si Si Si Si Si Si Si Si Si Si Si Si Si Si Si Si Si Si Si Si Si Si Si Si Si Si Si Si Si Si Si Si Si Si Si Si Si Si Si Si Si Si Si Si Si Si Si Si Si Si Si Si Si Si Si Si Si Si Si Si Si Si Si Si Si Si Si Si Si Si Si Si Si Si Si Si Si Si Si Si Si Si Si Cl", "lowest_form_A": [[9.69, 11.63, 0.64], [14.15, 11.67, 0.77], [5.17, 3.84, 0.82], [18.68, 11.58, 0.72], [9.67, 3.85, 0.74], [7.37, 7.8, 0.74], [14.16, 3.92, 0.7], [11.91, 7.84, 0.81], [16.52, 7.82, 0.68], [17.23, 10.8, 21.85], [2.8, 5.29, 21.49], [13.62, 8.91, 21.53], [11.55, 3.5, 20.9], [8.48, 7.14, 22.01], [7.43, 2.56, 21.69], [2.37, 0.24, 21.64], [16.38, 7.92, 21.61], [1.94, 2.75, 22.06], [11.59, 6.01, 21.66], [11.33, 1.36, 22.0], [6.74, 5.06, 21.74], [12.47, 11.17, 21.88], [7.2, 9.37, 21.97], [5.21, 1.28, 0.84], [2.94, 2.71, 0.67], [9.55, 1.26, 0.92], [7.4, 2.48, 0.44], [7.38, 5.06, 0.49], [5.2, 6.38, 0.85], [13.56, 1.62, 1.1], [11.52, 3.01, 22.49], [11.93, 5.32, 0.37], [9.69, 6.48, 0.52], [9.78, 9.14, 0.86], [7.35, 10.4, 0.46], [16.52, 5.21, 0.25], [14.22, 6.48, 0.78], [14.21, 8.98, 0.28], [11.92, 10.47, 0.47], [18.68, 9.07, 0.96], [16.35, 10.42, 0.34], [10.86, 0.27, 20.84], [16.52, 6.66, 20.63], [13.0, 10.16, 20.71], [11.74, 5.02, 20.39], [7.98, 8.31, 20.95], [7.0, 3.8, 20.74], [2.15, 1.63, 20.87], [10.79, 9.75, 3.02], [15.32, 9.73, 3.0], [6.29, 1.89, 3.01], [6.3, 9.73, 3.01], [10.83, 1.88, 2.99], [8.55, 5.83, 2.94], [1.8, 1.89, 2.88], [13.07, 5.84, 2.95], [4.04, 5.83, 3.01], [11.93, 7.77, 5.2], [16.45, 7.77, 5.23], [14.18, 11.69, 5.23], [7.41, 7.78, 5.23], [18.7, 11.7, 5.23], [9.69, 3.85, 5.21], [9.64, 11.71, 5.19], [14.2, 3.85, 5.18], [5.17, 3.87, 5.22], [13.07, 5.8, 7.46], [4.0, 5.84, 7.44], [15.31, 9.74, 7.46], [8.57, 5.81, 7.42], [6.26, 9.74, 7.48], [10.82, 1.93, 7.47], [10.78, 9.73, 7.46], [1.76, 1.91, 7.44], [6.27, 1.88, 7.42], [14.32, 3.83, 9.78], [5.1, 3.9, 9.65], [16.43, 7.83, 9.68], [9.76, 3.85, 9.88], [7.38, 7.8, 9.72], [18.68, 11.74, 9.65], [11.94, 7.73, 9.65], [9.6, 11.69, 9.64], [14.14, 11.67, 9.68], [15.84, 9.64, 12.92], [15.32, 4.91, 13.13], [11.37, 8.13, 13.17], [10.11, 3.66, 11.97], [6.31, 6.55, 12.84], [5.44, 1.32, 12.52], [0.87, 0.04, 12.74], [18.29, 8.74, 12.48], [3.57, 3.29, 12.29], [13.6, 6.95, 12.74], [12.5, 1.98, 12.56], [8.79, 5.84, 12.74], [7.67, 0.2, 13.21], [9.62, 10.2, 12.82], [16.5, 11.45, 14.67], [15.38, 6.98, 14.68], [11.54, 10.31, 14.53], [10.67, 4.82, 14.29], [6.75, 8.74, 14.22], [5.58, 3.38, 14.07], [14.39, 1.9, 14.5], [4.5, 7.29, 14.62], [3.5, 1.63, 14.29], [13.27, 5.3, 14.74], [12.39, 0.14, 14.44], [8.3, 3.61, 14.07], [14.21, 10.05, 14.92], [9.43, 8.58, 14.8], [18.16, 10.56, 16.49], [3.38, 5.72, 16.39], [12.5, 8.94, 16.5], [11.93, 3.87, 16.4], [7.66, 7.38, 16.24], [7.0, 2.29, 16.0], [2.29, 0.63, 16.37], [16.61, 8.38, 16.52], [2.43, 3.27, 16.02], [11.43, 6.48, 16.18], [10.9, 1.41, 16.22], [6.74, 4.92, 15.8], [12.71, 11.62, 16.42], [7.84, 10.03, 16.25], [16.24, 10.32, 18.27], [14.84, 4.86, 17.73], [10.74, 8.06, 18.17], [10.0, 3.12, 18.0], [6.1, 6.29, 17.97], [5.4, 1.76, 18.08], [7.25, 11.63, 18.16], [4.92, 8.72, 18.34], [3.76, 3.87, 18.18], [13.25, 7.01, 18.0], [12.47, 2.04, 18.21], [8.62, 5.36, 17.55], [7.92, 0.76, 17.91], [9.68, 10.5, 18.13], [9.58, 0.6, 19.93], [15.38, 6.71, 19.48], [11.71, 9.84, 19.77], [10.56, 5.32, 19.3], [6.86, 7.81, 19.92], [5.61, 3.5, 19.99], [0.77, 1.66, 20.02], [4.43, 6.68, 19.92], [3.44, 1.95, 19.93], [13.21, 5.13, 19.76], [18.9, 11.8, 19.92], [8.23, 4.05, 19.73], [14.14, 10.83, 19.8], [9.24, 8.92, 20.18], [11.92, 2.48, 10.76], [5.17, 9.1, 10.06], [13.07, 11.02, 2.91], [4.03, 0.57, 2.95], [17.55, 11.04, 2.89], [8.54, 0.56, 3.01], [8.57, 3.2, 2.92], [6.3, 4.48, 2.94], [8.55, 11.04, 2.89], [13.07, 0.48, 3.07], [13.04, 3.31, 2.93], [10.8, 4.5, 2.87], [10.81, 7.13, 2.94], [8.52, 8.41, 2.94], [4.05, 3.23, 2.97], [15.31, 4.53, 2.9], [15.35, 7.15, 2.92], [13.06, 8.46, 2.92], [6.31, 7.12, 2.98], [17.54, 8.42, 3.02], [14.2, 9.09, 5.2], [11.92, 10.38, 5.23], [5.16, 9.09, 5.24], [16.43, 10.38, 5.22], [9.7, 1.26, 5.23], [7.44, 2.56, 5.25], [9.67, 9.09, 5.21], [7.41, 10.37, 5.24], [0.67, 1.26, 5.21], [11.93, 2.56, 5.23], [11.93, 5.17, 5.21], [9.66, 6.45, 5.2], [5.19, 1.25, 5.21], [2.89, 2.55, 5.19], [2.9, 5.17, 5.22], [14.17, 6.47, 5.18], [7.43, 5.16, 5.21], [5.15, 6.46, 5.22], [15.31, 7.14, 7.44], [13.05, 8.43, 7.48], [6.31, 7.09, 7.54], [17.61, 8.45, 7.54], [17.56, 11.07, 7.5], [8.54, 0.65, 7.51], [10.8, 7.11, 7.44], [8.53, 8.41, 7.49], [8.52, 11.03, 7.48], [13.05, 0.62, 7.47], [13.06, 3.2, 7.53], [10.8, 4.48, 7.55], [13.05, 11.04, 7.5], [4.03, 0.58, 7.42], [4.06, 3.23, 7.46], [15.32, 4.5, 7.5], [8.54, 3.22, 7.66], [6.32, 4.49, 7.57], [2.95, 5.23, 9.7], [14.18, 6.46, 9.69], [5.15, 6.46, 9.72], [14.17, 9.15, 9.74], [16.42, 10.48, 9.74], [12.02, 5.05, 9.74], [9.66, 6.47, 9.64], [9.71, 9.05, 9.73], [16.69, 8.7, 11.91], [14.16, 1.28, 9.67], [9.67, 1.3, 9.73], [11.85, 10.37, 9.77], [5.19, 1.23, 9.6], [8.95, 11.36, 11.91], [2.96, 2.49, 9.61], [6.77, 0.58, 11.9], [5.6, 7.82, 13.56], [4.53, 2.42, 13.31], [14.38, 6.04, 13.83], [13.39, 1.03, 13.53], [9.48, 4.43, 13.25], [15.26, 10.77, 13.93], [10.49, 9.31, 13.83], [17.88, 11.77, 15.45], [16.75, 7.09, 15.56], [12.75, 10.24, 15.6], [11.8, 5.12, 15.39], [7.91, 8.69, 15.36], [6.94, 3.54, 14.97], [2.24, 1.84, 15.3], [17.37, 9.49, 17.43], [2.71, 4.43, 17.1], [11.97, 7.6, 17.22], [11.33, 2.61, 17.21], [7.28, 5.97, 16.9], [6.57, 1.19, 17.11], [8.47, 11.13, 17.24], [5.56, 7.39, 19.04], [4.54, 2.76, 19.05], [14.18, 5.93, 18.75], [13.25, 0.92, 19.07], [9.35, 4.45, 18.65], [15.34, 11.49, 18.96], [10.34, 9.35, 19.06], [7.56, 6.36, 11.78], [12.31, 7.56, 11.97], [7.36, 10.37, 9.76], [15.62, 3.93, 11.87], [7.23, 4.02, 11.0]], "top_of_the_easiest_route_A": [[9.69, 11.63, 0.64], [14.15, 11.67, 0.77], [5.17, 3.84, 0.82], [18.68, 11.58, 0.72], [9.67, 3.85, 0.74], [7.37, 7.8, 0.74], [14.16, 3.92, 0.7], [11.91, 7.84, 0.81], [16.52, 7.82, 0.68], [17.23, 10.8, 21.85], [2.8, 5.29, 21.49], [13.62, 8.91, 21.53], [11.55, 3.5, 20.9], [8.48, 7.14, 22.01], [7.43, 2.56, 21.69], [2.37, 0.24, 21.64], [16.38, 7.92, 21.61], [1.94, 2.75, 22.06], [11.59, 6.01, 21.66], [11.33, 1.36, 22.0], [6.74, 5.06, 21.74], [12.47, 11.17, 21.88], [7.2, 9.37, 21.97], [5.21, 1.28, 0.84], [2.94, 2.71, 0.67], [9.55, 1.26, 0.92], [7.4, 2.48, 0.44], [7.38, 5.06, 0.49], [5.2, 6.38, 0.85], [13.56, 1.62, 1.1], [11.52, 3.01, 22.49], [11.93, 5.32, 0.37], [9.69, 6.48, 0.52], [9.78, 9.14, 0.86], [7.35, 10.4, 0.46], [16.52, 5.21, 0.25], [14.22, 6.48, 0.78], [14.21, 8.98, 0.28], [11.92, 10.47, 0.47], [18.68, 9.07, 0.96], [16.35, 10.42, 0.34], [10.86, 0.27, 20.84], [16.52, 6.66, 20.63], [13.0, 10.16, 20.71], [11.74, 5.02, 20.39], [7.98, 8.31, 20.95], [7.0, 3.8, 20.74], [2.15, 1.63, 20.87], [10.79, 9.74, 3.02], [15.33, 9.72, 3.02], [6.29, 1.89, 3.02], [6.3, 9.73, 3.02], [10.84, 1.87, 2.99], [8.56, 5.82, 2.94], [1.8, 1.89, 2.9], [13.07, 5.83, 2.96], [4.05, 5.84, 2.99], [11.94, 7.76, 5.22], [16.45, 7.74, 5.26], [14.18, 11.69, 5.23], [7.41, 7.76, 5.24], [18.71, 11.69, 5.25], [9.7, 3.86, 5.2], [9.65, 11.71, 5.23], [14.22, 3.87, 5.18], [5.16, 3.86, 5.24], [13.1, 5.78, 7.47], [4.0, 5.8, 7.48], [15.32, 9.74, 7.48], [8.56, 5.79, 7.46], [6.27, 9.7, 7.5], [10.79, 1.9, 7.46], [10.79, 9.72, 7.45], [1.78, 1.95, 7.5], [6.34, 1.88, 7.46], [14.13, 3.81, 9.92], [5.33, 3.82, 9.68], [16.45, 7.84, 9.74], [9.72, 3.85, 9.79], [7.44, 7.72, 9.72], [18.71, 11.67, 9.66], [11.95, 7.74, 9.64], [9.6, 11.63, 9.67], [14.13, 11.69, 9.69], [15.8, 9.66, 12.95], [15.32, 4.97, 13.12], [11.32, 8.15, 13.15], [10.02, 3.7, 11.93], [6.32, 6.68, 12.94], [5.44, 1.29, 12.55], [0.8, 0.02, 12.74], [18.27, 8.82, 12.53], [3.48, 3.21, 12.36], [13.58, 7.01, 12.77], [12.45, 1.97, 12.62], [8.74, 5.89, 12.72], [7.7, 0.26, 13.22], [9.56, 10.21, 12.85], [16.48, 11.44, 14.72], [15.3, 6.98, 14.74], [11.46, 10.3, 14.58], [10.58, 4.84, 14.28], [6.67, 8.85, 14.34], [5.53, 3.37, 14.08], [14.39, 1.88, 14.5], [4.42, 7.35, 14.64], [3.51, 1.56, 14.35], [13.21, 5.27, 14.66], [12.38, 0.14, 14.49], [8.21, 3.64, 14.0], [14.15, 10.08, 14.9], [9.36, 8.54, 14.77], [18.14, 10.52, 16.51], [3.37, 5.73, 16.41], [12.51, 8.93, 16.51], [11.88, 3.85, 16.36], [7.62, 7.37, 16.25], [6.99, 2.28, 15.98], [2.27, 0.66, 16.44], [16.54, 8.38, 16.57], [2.43, 3.29, 15.99], [11.43, 6.48, 16.17], [10.88, 1.39, 16.27], [6.72, 4.91, 15.81], [12.68, 11.62, 16.44], [7.89, 10.02, 16.31], [16.25, 10.33, 18.31], [14.83, 4.85, 17.73], [10.72, 8.06, 18.15], [10.01, 3.12, 18.02], [6.1, 6.26, 17.99], [5.4, 1.78, 18.08], [7.25, 11.62, 18.2], [4.9, 8.69, 18.35], [3.74, 3.86, 18.18], [13.24, 7.0, 18.0], [12.49, 2.06, 18.2], [8.62, 5.35, 17.54], [7.92, 0.76, 17.9], [9.71, 10.54, 18.17], [9.57, 0.62, 19.94], [15.38, 6.7, 19.47], [11.72, 9.81, 19.78], [10.56, 5.32, 19.3], [6.86, 7.81, 19.91], [5.61, 3.51, 19.99], [0.76, 1.68, 20.03], [4.44, 6.66, 19.94], [3.44, 1.95, 19.92], [13.22, 5.12, 19.76], [18.9, 11.81, 19.91], [8.22, 4.06, 19.73], [14.13, 10.85, 19.8], [9.24, 8.91, 20.18], [11.98, 2.52, 10.8], [5.13, 9.11, 10.2], [13.07, 11.02, 2.9], [4.03, 0.56, 2.95], [17.55, 11.03, 2.89], [8.54, 0.55, 3.01], [8.58, 3.2, 2.9], [6.31, 4.48, 2.93], [8.55, 11.04, 2.9], [13.08, 0.48, 3.08], [13.04, 3.3, 2.9], [10.8, 4.5, 2.85], [10.82, 7.13, 2.94], [8.51, 8.41, 2.94], [4.05, 3.22, 2.96], [15.3, 4.53, 2.88], [15.36, 7.15, 2.91], [13.06, 8.46, 2.91], [6.31, 7.12, 2.98], [17.54, 8.42, 3.02], [14.2, 9.1, 5.2], [11.93, 10.38, 5.23], [5.17, 9.08, 5.25], [16.44, 10.37, 5.22], [9.72, 1.25, 5.2], [7.44, 2.54, 5.22], [9.67, 9.08, 5.2], [7.41, 10.37, 5.26], [0.68, 1.27, 5.27], [11.95, 2.55, 5.23], [11.94, 5.16, 5.2], [9.66, 6.45, 5.17], [5.2, 1.23, 5.2], [2.91, 2.52, 5.18], [2.95, 5.18, 5.09], [14.16, 6.51, 5.14], [7.44, 5.16, 5.19], [5.15, 6.45, 5.23], [15.32, 7.23, 7.52], [13.06, 8.42, 7.48], [6.27, 7.1, 7.52], [17.61, 8.43, 7.56], [17.58, 11.04, 7.51], [8.58, 0.59, 7.48], [10.79, 7.11, 7.43], [8.54, 8.41, 7.49], [8.52, 11.02, 7.5], [13.07, 0.58, 7.5], [12.94, 3.1, 7.78], [10.8, 4.48, 7.51], [13.04, 11.04, 7.51], [4.01, 0.58, 7.48], [4.17, 3.1, 7.52], [8.58, 3.2, 7.5], [6.31, 4.51, 7.48], [14.19, 6.43, 9.76], [7.48, 5.15, 9.71], [5.07, 6.43, 9.75], [14.17, 9.12, 9.77], [16.41, 10.45, 9.75], [11.99, 5.12, 9.75], [9.7, 6.44, 9.68], [9.72, 9.06, 9.72], [16.67, 8.74, 11.96], [14.19, 1.26, 9.74], [9.8, 1.26, 9.75], [11.86, 10.37, 9.75], [5.09, 1.26, 9.66], [8.89, 11.36, 11.92], [2.99, 4.06, 9.45], [6.76, 0.55, 11.92], [7.46, 2.47, 9.74], [5.54, 7.92, 13.65], [4.5, 2.37, 13.34], [14.34, 6.05, 13.83], [13.36, 1.02, 13.56], [9.41, 4.46, 13.21], [15.24, 10.8, 13.95], [10.43, 9.31, 13.84], [17.86, 11.75, 15.49], [16.68, 7.1, 15.6], [12.71, 10.24, 15.62], [11.75, 5.11, 15.36], [7.89, 8.7, 15.41], [6.9, 3.54, 14.96], [2.24, 1.84, 15.33], [17.35, 9.48, 17.46], [2.7, 4.43, 17.09], [11.96, 7.59, 17.21], [11.32, 2.61, 17.22], [7.26, 5.96, 16.91], [6.56, 1.19, 17.11], [8.49, 11.15, 17.29], [5.56, 7.37, 19.05], [4.54, 2.76, 19.05], [14.18, 5.93, 18.75], [13.25, 0.93, 19.08], [9.36, 4.45, 18.66], [15.34, 11.5, 18.97], [10.35, 9.34, 19.07], [7.61, 6.74, 11.92], [12.29, 7.6, 11.97], [7.37, 10.33, 9.79], [15.56, 3.87, 11.94], [15.24, 4.55, 7.27]]}, "run_times": ["search for forms and paths on the learned potential PET-MAD, 2 runs (259 atoms): 100 to 11,601 s each on 16 vCPUs (Intel Xeon).", "force constants on the learned potential PET-MAD, from which DFT's optimiser starts, 10 runs (259 atoms): 68 to 1,341 s each on 8 vCPUs (AMD EPYC, Intel Xeon).", "r²SCAN relaxations of forms, paths and saddles in the DFT code, 11 runs (259 atoms): 34 to 529 s each on one H100.", "search for forms and paths on the learned potential PET-MAD, 13 runs (80 to 259 atoms): 2 to 2,624 s each on 8 vCPUs (AMD EPYC, Intel Xeon).", "r²SCAN single point, with a search for lower electronic states, in the DFT code, 10 runs (259 to 432 atoms): 46 to 106 s each on one H100.", "PBEsol stresses of the perfect crystal, for its lattice, in the DFT code (3 atoms): 20 s on 16 vCPUs (AMD EPYC).", "PBEsol single point, with a search for lower electronic states, in the DFT code, 4 runs (259 to 432 atoms): 23 to 43 s each on one H100.", "RPBE stresses of the perfect crystal, for its lattice, in the DFT code (3 atoms): 19 s on 16 vCPUs (AMD EPYC).", "RPBE single point, with a search for lower electronic states, in the DFT code, 4 runs (259 to 432 atoms): 31 to 41 s each on one H100.", "PBEsol single point, with a search for lower electronic states, in the DFT code (260 atoms): 483 s on 32 vCPUs (Intel Xeon).", "RPBE single point, with a search for lower electronic states, in the DFT code (260 atoms): 374 s on 32 vCPUs (AMD EPYC).", "r²SCAN relaxations of forms, paths and saddles in the DFT code, 5 runs (80 atoms): 340 to 631 s each on 8 vCPUs (AMD EPYC 9755).", "r²SCAN single point, with a search for lower electronic states, in the DFT code, 8 runs (80 to 81 atoms): 231 to 589 s each on 8 vCPUs (AMD EPYC, AMD EPYC 9755).", "PBEsol single point, with a search for lower electronic states, in the DFT code, 5 runs (80 to 81 atoms): 141 to 323 s each on 8 vCPUs (AMD EPYC, AMD EPYC 9755, Intel Xeon).", "RPBE single point, with a search for lower electronic states, in the DFT code, 5 runs (80 to 81 atoms): 136 to 290 s each on 8 vCPUs (AMD EPYC, AMD EPYC 9755).", "r²SCAN relaxation (80 atoms): 69 s on 8 vCPUs (AMD EPYC).", "rev-vdW-DF2 stresses of the perfect crystal, for its lattice, in the DFT code (3 atoms): 36 s on 16 vCPUs (Intel Xeon).", "rev-vdW-DF2 single point, with a search for lower electronic states, in the DFT code, 2 runs (80 to 81 atoms): 119 to 162 s each on 8 vCPUs (AMD EPYC).", "r²SCAN relaxation (431 atoms): 20 s on one H100.", "rev-vdW-DF2 single point, with a search for lower electronic states, in the DFT code, 2 runs (431 to 432 atoms): 26 to 34 s each on one H100."]}